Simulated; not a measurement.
{"formula": "Bi6O8S", "space_group": "R-3", "property": "vacancy", "of": {"defect": "O vacancy", "site": ["O", "18f", 0.0529, 0.6417, 0.8002], "charge": 0}, "method": {"name": "r²SCAN supercell, relaxed in a fixed cell", "program": "dft", "known_error": "In 25 pure metals the vacancy's energy was 0.3 eV from the measured one on average and up to 1.1 eV off, and O's in twelve oxides 0.8 eV and up to 1.9; no alloy or metallic compound was checked, and of magnetic compounds only two oxides, whose O vacancies were 0.3 and 0.9 eV too high."}, "notes": ["It is in a supercell of 60 atoms that repeats every 10.5 Å.", "In the compound the chemical potential of O is at most its element's, and wherever it is lower, the vacancy costs less by as much.", "Only the neutral defect was calculated, though in a crystal with a gap a charged one may cost less.", "An element's sites are numbered in the order in which the structure lists them.", "The values leave out spin–orbit coupling.", "The remaining notes are on the crystal's structure and ground state.", "With spin–orbit coupling a gap in r²SCAN is usually too narrow, so it needn't be nearer the real one than the gap without."], "caution": "The crystal's structure or ground state is in some doubt; see the notes after the results.", "structure": {"cell": {"a": 6.885, "c": 20.487}, "sites": [["Bi", "18f", 0.0004, 0.3203, 0.428], ["O", "6c", 0, 0, 0.404], ["O", "18f", 0.0529, 0.6417, 0.8002], ["S", "3a", 0, 0, 0]], "relaxed_in": "r²SCAN", "starting_structure": "a calculated one from the Alexandria database"}, "values": {"formation_energy_with_its_atom_put_in_its_element_eV": 3.02, "the_same_with_no_atom_moved_eV": 3.62, "element_as": "O₂ molecules", "change_of_net_moment_muB": 0.0}, "ground_state": {"method": "r²SCAN", "program": "dft", "energy_above_hull_meV_per_atom": 26, "magnetic_order": "none"}, "notes_on_the_results": {"notes": ["Of the sites that DFT relaxed, the cheapest is O2.", "Relaxing moves the nearest atoms: 3 Bi by between 0.30 Å inwards and 0.33 Å outwards. The distances that shorten by 0.4 Å or more, to under 3.6 Å, are 6 Bi–O from 2.81 to 2.36 Å, 1 Bi–Bi from 3.68 to 3.20 Å and 2 O–O from 4.22 to 3.57 Å.", "The crystal's gap in r²SCAN is 2.39 eV, and the vacancy leaves 2.0 electrons in it, about 0.6 eV above the valence band.", "One Bi lies 8.0 Å away, about as far as the supercell reaches, yet its bond to one O, which is 7.0 Å from the defect, goes from 2.36 to 2.51 Å. So the distortion may be that of the defect and its copies together, and a lone one's may differ. A learned potential (PET-OMat) finds the crystal itself ready to distort, which may be its own error, so DFT started from the undistorted crystal. Other minima weren't looked for, and one may be lower. Also relaxed: O1, 0.71 eV higher (its largest move is S's 0.17 Å and its highest filled level lies about 1.6 eV above the valence band).", "The remaining notes are on the crystal's structure and ground state.", "The crystal's relaxation moved far from the starting structure.", "Without spin–orbit coupling, a wide gap in r²SCAN of an oxide of Bi is typically within about 10% of the measured edge of absorption."]}, "run_times": {"this_property": ["The learned potential PET-OMat, relaxations of a supercell with a vacancy (59 atoms, 2 defect positions): 51 s on 16 vCPUs (Intel Xeon).", "r²SCAN relaxation in a fixed cell, 3 runs (9 k-points): from 39 s (59 atoms, 9 steps) to 89 s (60 atoms, 13 steps) on 16 vCPUs (AMD EPYC), summing to 3.4 min.", "r²SCAN single point, 7 runs: from 21 s (59 atoms, 9 k-points) to 49 s (60 atoms, 3×3×3 k-mesh) on 16 vCPUs (AMD EPYC), summing to 4.0 min.", "r²SCAN single point, 2 runs (15 atoms): 12 s (36 k-points) and 19 s (108 k-points) on 4 vCPUs (AMD EPYC).", "Together these used 2.2 vCPU-hours.", "Its runs, timed or not, include those on the perfect crystal, but not any shared ones behind its element's energy."]}}